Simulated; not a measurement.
{"series": "Reduction of M(V) with only water's ligands, at a net charge of +2, to M(IV), with a proton for each electron", "what_changes": "the element M", "about": "These values are gathered from the members' own records, and the series may have further members that aren't given here. A pair of members is compared in the methods that have both. The methods disagree on it if two put it in opposite orders, each by more than any stated margin, and it's otherwise too close to tell if one is within that margin. Signs are counted likewise. A percentage is null where the mean size is within the margin. Agreement between methods doesn't show that they're right.", "quantities": [{"quantity": "standard potential against the hydrogen electrode, in V, with 12 outer waters", "methods_and_checks": ["Single points in def2-TZVPD and SMD water, with any CCSD(T) in a local approximation (DLPNO) and near its basis limit, on B3LYP-D4's structures and vibrations of the lowest forms that a learned potential proposed, at 25 °C. Any CCSD(T) has ωB97M-V's outer waters. All methods share their arrangements, which scatter by about 6 kJ/mol a solute, so small differences between members may be chance. Against 76 potentials that were measured, or follow from measured constants, ωB97M-V's values with 12 outer waters were 0.20 V off on average (34% of their mean size), with a mean error of +0.12. The other methods' average misses were: PBE0-D3(BJ) 0.19, r²SCAN-D4 0.31, CCSD(T) 0.08 (on 12). Between like-charged cases that differ only in the ion or the ligand, the 104 changes were off by 35% of their measured mean size, and 96% of the 83 of 0.2 V or more had the right sign. Within one oxidation state, the 46 changes were off by 14% of their measured mean size, and 100% of the 35 of 0.2 V or more had the right sign. The check of ωB97M-V, whose marks were 0.3 V, 50% and 85%, was passed."], "members": [{"member": "V", "note": "[VO(OH)(H₂O)₄]²⁺ + H⁺ + e⁻ ⇌ [VO(H₂O)₅]²⁺. Its record lists a doubt.", "ωB97M-V": 1.53, "PBE0-D3(BJ)": 1.34, "r²SCAN-D4": 0.69}, {"member": "Mo", "note": "[MoO(OH)(H₂O)₄]²⁺ + H⁺ + e⁻ ⇌ [MoO(H₂O)₅]²⁺. Its record lists a doubt.", "ωB97M-V": 0.18, "PBE0-D3(BJ)": -0.13, "r²SCAN-D4": -0.58}, {"member": "W", "note": "[WO(OH)(H₂O)₄]²⁺ + H⁺ + e⁻ ⇌ [W(OH)₂(H₂O)₄]²⁺.", "ωB97M-V": -0.53, "PBE0-D3(BJ)": -0.59, "r²SCAN-D4": -0.84}], "agreement": {"margin": 0.05, "all methods": {"on_each_member's_sign": {"agree": 2, "disagree": 1}, "on_each_pair's_order": {"agree": 3, "disagree": 0}}, "PBE0-D3(BJ) against ωB97M-V": {"on_each_member's_sign": {"agree": 2, "disagree": 1}, "on_each_pair's_order": {"agree": 3, "disagree": 0}, "mean_difference": -0.187, "mean_absolute_difference_as_percent_of_the_mean_size": 25.0, "mean_absolute_difference_in_changes_between_members_as_percent_of_their_mean_size": 12.1}, "r²SCAN-D4 against ωB97M-V": {"on_each_member's_sign": {"agree": 2, "disagree": 1}, "on_each_pair's_order": {"agree": 3, "disagree": 0}, "mean_difference": -0.637, "mean_absolute_difference_as_percent_of_the_mean_size": 85.3, "mean_absolute_difference_in_changes_between_members_as_percent_of_their_mean_size": 25.7}}}, {"quantity": "standard potential against the hydrogen electrode, in V, with no outer waters", "methods_and_checks": ["Single points in def2-TZVPD and SMD water, with any CCSD(T) in a local approximation (DLPNO) and near its basis limit, on B3LYP-D4's structures and vibrations of the lowest forms that a learned potential proposed, at 25 °C. Each species' form was chosen by ωB97M-V, allowing for outer waters, and so needn't be its lowest without them, or in another method. Against 76 potentials that were measured, or follow from measured constants, ωB97M-V's values with no outer waters were 0.47 V off on average (83% of their mean size), with a mean error of +0.43. The other methods' average misses were: PBE0-D3(BJ) 0.36, r²SCAN-D4 0.27, LC-ωPBE-D3(BJ) 0.44, CCSD(T) 0.29 (on 12). Between like-charged cases that differ only in the ion or the ligand, the 104 changes were off by 29% of their measured mean size, and 99% of the 83 of 0.2 V or more had the right sign. Within one oxidation state, the 46 changes were off by 18% of their measured mean size, and 100% of the 35 of 0.2 V or more had the right sign. The check of ωB97M-V, whose marks were 0.3 V, 50% and 85%, was missed."], "members": [{"member": "V", "note": "[VO(OH)(H₂O)₄]²⁺ + H⁺ + e⁻ ⇌ [VO(H₂O)₅]²⁺. Its record lists a doubt.", "ωB97M-V": 1.84, "PBE0-D3(BJ)": 1.67, "r²SCAN-D4": 1.06, "LC-ωPBE-D3(BJ)": 1.84}, {"member": "Mo", "note": "[MoO(OH)(H₂O)₄]²⁺ + H⁺ + e⁻ ⇌ [MoO(H₂O)₅]²⁺. Its record lists a doubt.", "ωB97M-V": 0.45, "PBE0-D3(BJ)": 0.18, "r²SCAN-D4": -0.25, "LC-ωPBE-D3(BJ)": 0.32}, {"member": "W", "note": "[WO(OH)(H₂O)₄]²⁺ + H⁺ + e⁻ ⇌ [W(OH)₂(H₂O)₄]²⁺.", "ωB97M-V": -0.4, "PBE0-D3(BJ)": -0.44, "r²SCAN-D4": -0.66, "LC-ωPBE-D3(BJ)": -0.33}], "agreement": {"margin": 0.05, "all methods": {"on_each_member's_sign": {"agree": 2, "disagree": 1}, "on_each_pair's_order": {"agree": 3, "disagree": 0}}, "PBE0-D3(BJ) against ωB97M-V": {"on_each_member's_sign": {"agree": 3, "disagree": 0}, "on_each_pair's_order": {"agree": 3, "disagree": 0}, "mean_difference": -0.16, "mean_absolute_difference_as_percent_of_the_mean_size": 17.8, "mean_absolute_difference_in_changes_between_members_as_percent_of_their_mean_size": 10.3}, "r²SCAN-D4 against ωB97M-V": {"on_each_member's_sign": {"agree": 2, "disagree": 1}, "on_each_pair's_order": {"agree": 3, "disagree": 0}, "mean_difference": -0.58, "mean_absolute_difference_as_percent_of_the_mean_size": 64.7, "mean_absolute_difference_in_changes_between_members_as_percent_of_their_mean_size": 23.2}, "LC-ωPBE-D3(BJ) against ωB97M-V": {"on_each_member's_sign": {"agree": 3, "disagree": 0}, "on_each_pair's_order": {"agree": 3, "disagree": 0}, "mean_difference": -0.02, "mean_absolute_difference_as_percent_of_the_mean_size": 7.4, "mean_absolute_difference_in_changes_between_members_as_percent_of_their_mean_size": 8.9}}}]}